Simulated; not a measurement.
{"formula": "Yb2Te2S2O13", "space_group": "P-1", "property": "effective masses", "method": {"name": "r²SCAN without spin–orbit coupling or phonons, as the bare bands' conductivity masses, averaged over each edge's carriers at 300 K", "program": "The DFT code and BoltzTraP2 26.3.1"}, "notes": ["A carrier's mass is the harmonic mean over directions.", "The distance to the next band is the least at one k-point, among the states within 0.1 eV of the edge.", "Spin–orbit coupling on its heavy atoms can change the masses markedly.", "The moments are held in their order, which a real crystal may have lost at 300 K. Another order, even of nearly the same energy, can halve or double a heavy mass.", "Values are capped at 50 mₑ. A heavier mass is only rough, and the interpolation's noise can make it far too light.", "Coordinates of k are in the reciprocal axes of the conventional cell.", "The remaining notes are on the crystal's structure and ground state.", "r²SCAN binds trivalent Yb too weakly, by about 0.6 eV for each Yb atom beyond its usual error, and divalent YbCl₂ by 0.4, in our tests against measurement. It also puts Yb's filled 4f levels too high, which narrows the gap of a compound of divalent Yb or closes it.", "Beside the open 4f shell of trivalent Ce, Eu or Yb, the gap in r²SCAN usually opens at the 4f levels, and was 4 to 8 times too narrow in our tests on five oxides.", "With spin–orbit coupling a gap in r²SCAN is usually too narrow, so it needn't be nearer the real one than the gap without.", "r²SCAN can choose the wrong magnetic order, or give one to a crystal that really has none."], "caution": "Some of these results are doubtful; see the notes after them.", "structure": {"cell": {"a": 5.346, "b": 8.232, "c": 13.24, "alpha": 88.9, "beta": 87.7, "gamma": 72.56}, "sites": [["Yb", "2i", 0.0935, 0.2328, 0.3801], ["Yb", "2i", 0.2369, 0.2226, 0.8741], ["Te", "2i", 0.4455, 0.5758, 0.3653], ["Te", "2i", 0.4573, 0.4464, 0.117], ["S", "2i", 0.1097, 0.0854, 0.1267], ["S", "2i", 0.2695, 0.0739, 0.6217], ["O", "2i", 0.0438, 0.1908, 0.219], ["O", "2i", 0.112, 0.9776, 0.8952], ["O", "2i", 0.1263, 0.5892, 0.1331], ["O", "2i", 0.1435, 0.1599, 0.7153], ["O", "2i", 0.1576, 0.9389, 0.5945], ["O", "2i", 0.1563, 0.1971, 0.0441], ["O", "2i", 0.2208, 0.2045, 0.54], ["O", "2i", 0.256, 0.5623, 0.5745], ["O", "2i", 0.3079, 0.4034, 0.3323], ["O", "2i", 0.3489, 0.9422, 0.1411], ["O", "2i", 0.3906, 0.4058, 0.9616], ["O", "2i", 0.4111, 0.4173, 0.7713], ["O", "2i", 0.4457, 0.9965, 0.3653]], "relaxed_in": "r²SCAN", "starting_structure": "a measured one from the Crystallography Open Database"}, "values": {"electron_mass_mₑ": "over 50", "electron_masses_by_direction_mₑ": {"at 7° from a": "over 50", "at 8° from the normal to the ac plane": "over 50", "normal to the ab plane": "over 50"}, "electron_density_of_states_mass_mₑ": 20, "effective_density_of_conduction_states_at_300_K_per_cm3": 2.2e+21, "conduction_bottom_at": "zone-boundary point k = (0.5, 0, 0.5)", "distance_to_the_next_conduction_band_of_its_spin_eV": 0.09, "hole_mass_mₑ": 36, "hole_masses_by_direction_mₑ": {"along c": 24, "at 24° from [1−10]": 41, "at 3° from [110]": "over 50"}, "hole_density_of_states_mass_mₑ": 16, "effective_density_of_valence_states_at_300_K_per_cm3": 1.7e+21, "valence_top_at": "near k = (0.25, −0.14, 0.1)", "distance_to_the_next_valence_band_of_its_spin_eV": 0.02}, "ground_state": {"method": "r²SCAN", "program": "dft", "energy_above_hull_meV_per_atom": 0, "magnetic_order": "antiferromagnetic", "kind_of_order_is_decided_in_this_method": false}, "notes_on_the_results": {"notes": ["The conduction band comes within 0.02 eV of its bottom at a point near k = (0.46, 0.27, −0.08) too.", "Electrons, whose edge lies at the zone-boundary point k = (0.5, 0, 0.5): 83 mₑ at 7° from a, 520 at 8° from the normal to the ac plane and 68000 normal to the ab plane, with a harmonic mean of 210. Their band comes within 0.02 eV of that edge at a point near k = (0.46, 0.27, −0.08), where the gap counts as direct. Their density-of-states mass, with all bands and valleys, is 19.9 mₑ. At the edge's own wavevector, the next band of its spin lies 0.10 eV higher. Among the states within 0.1 eV of the edge, that vertical distance falls to about 0.09 eV.", "The valence band comes within 0.02 eV of its top at a point near k = (0.46, 0.27, −0.08) too.", "Holes, whose edge lies at a point near k = (0.25, −0.14, 0.1): 24.3 mₑ along c, 40.9 at 24° from [1−10] and 54 at 3° from [110], with a harmonic mean of 35.7. Their band comes within 0.02 eV of that edge at a point near k = (0.46, 0.27, −0.08), where the gap counts as direct. Their density-of-states mass, with all bands and valleys, is 16.3 mₑ. At the edge's own wavevector, the next band of its spin lies 0.07 eV lower. Among the states within 0.1 eV of the edge, that vertical distance falls to about 0.02 eV.", "The gap of these bands, 0.90 eV, is well under HSE06's, 4.30, so their edges may be other states than the real ones, or have other shapes.", "The remaining notes are on the crystal's structure and ground state.", "The magnetic order is undecided, since the lowest states are too close to rank with confidence.", "The ground state's band edges weren't searched for again with spin–orbit coupling, so its gap with that may be too wide."], "on_the_method": {"known_error": "We have no test on magnets or on bands as narrow as its electrons' and holes', whose masses depend strongly on the functional, and whose real carriers often hop as small polarons."}}, "run_times": {"this_property": ["r²SCAN single point with band energies, 7 runs (38 atoms, 84 k-points, spin-polarised): from 3.0 min (bands at 58 k-points) to 6.6 min (bands at 206 k-points) on 16 vCPUs (AMD EPYC), summing to 36 min.", "BoltzTraP2, band interpolation and Boltzmann transport (38 atoms, 30 bands, 224 irreducible k-points): 6 s on 4 vCPUs (AMD EPYC).", "Together these used 9.5 vCPU-hours."]}}